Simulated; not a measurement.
{"formula": "LuB2", "space_group": "P6/mmm", "property": "relaxed structure and ground state", "method": {"name": "vdW-DF-cx", "program": "VASP 6.6.1", "in_general": "The crystal is relaxed with density functional theory in VASP, a plane-wave PAW code, using vdW-DF-cx, a nonlocal van der Waals functional, with spin. DFT starts from a learned potential's guess (PET-MAD or PET-OMat) where that lies near the starting structure, and from the starting structure too where the guess goes far. A few collinear magnetic orders are tried wherever a moment survives, and the relaxation keeps the starting symmetry unless such an order lowers it. All this is at 0 K, for perfectly ordered crystals, without zero-point energy, spin–orbit coupling or a Hubbard U. VASP gives the energies, forces and stresses, and our own optimiser moves the atoms and the cell, with the stress corrected for the finite cutoff."}, "structure": {"cell": {"a": 3.223, "c": 3.671}, "sites": [["Lu", "1a", 0, 0, 0], ["B", "2d", "1/3", "2/3", 0.5]], "relaxed_in": "vdW-DF-cx", "starting_structure": "a measured one from the Crystallography Open Database", "before_relaxation": {"space_group": "P6/mmm", "cell": {"a": 3.244, "c": 3.706}, "sites": [["Lu", "1a", 0, 0, 0], ["B", "2d", "1/3", "2/3", 0.5]]}}, "values": {"volume_Å3_per_atom": 11.01, "density_g_per_cm3": 9.88, "formation_energy_eV_per_atom": -0.775, "band_gap_eV": 0.0, "magnetic_order": "none"}, "measured": ["Measured at an unlisted temperature: a = 3.244 Å and c = 3.706 Å (High Temperatures-High Pressures 22, 453, 1990; COD 1510749). The relaxed volume is 2.2% smaller."], "notes_on_the_results": {"notes": ["Relaxed LuB₂: space group P6/mmm, 3 atoms in the primitive cell, 11.01 Å³ per atom, 9.88 g/cm³", "Neighbours: Lu has 12 B at 2.61 Å and 6 Lu at 3.22 Å. B has 3 B at 1.86 Å and 6 Lu at 2.61 Å.", "Formation energy: −0.775 eV per atom, from hcp Lu (space group P6_3/mmc) and α-rhombohedral B (space group R-3m).", "Magnetism: no moments. No lower state came from starting with parallel spins.", "Band gap (vdW-DF-cx): none, so it is a metal. The density of states at the Fermi level, averaged over about 0.1 eV, is 0.30 per eV per atom."]}, "run_times": {"this_calculation": ["VASP, vdW-DF-cx single point, 3 runs (3 atoms, light settings): from 12 s (900 k-points) to 22 s (900 k-points, spin-polarised) on 16 vCPUs, summing to 50 s.", "The learned potential PET-OMat, finite-difference Hessian to precondition DFT's relaxation, 2 runs (3 atoms): 9 to 12 s each on 4 vCPUs (AMD EPYC).", "VASP, vdW-DF-cx relaxation, 2 runs (3 atoms, 3 steps): 31 s (648 k-points) and 1.8 min (4,335 k-points) on 16 vCPUs.", "VASP, vdW-DF-cx single point with band energies (3 atoms, 1,584 k-points, bands at 248 k-points): 37 s on 16 vCPUs (Intel Xeon).", "Together these used 61 vCPU-minutes."]}}